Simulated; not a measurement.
{"material": "amorphous Al₀.₉Ta₀.₁O₁.₆ on InAs", "family": "amorphous insulators on silicon, germanium and other cubic channels", "design": {"channel": "InAs", "host": "Al", "guest": "Ta", "share": 0.1, "nitrogen": 0}, "what": "one cell of amorphous Al₀.₉Ta₀.₁O₁.₆", "formula": "Al41Ta5O74", "method": "Quenched from the melt with the learned potential PET-MAD, which also gave the vibrations, and relaxed with its cell in r²SCAN (our DFT code). The gap with vibrations is from one snapshot, so its difference from the gap at rest is noisy. A gap is at Γ. It passes over one filled level for every 20 anions, and up to as many empty ones that are spread over fewer than ten atoms. The number of empty levels that are passed over is 4 in r²SCAN, 4 in HSE06, and in dielectric-dependent PBE0 3 at rest and 4 in the snapshot. So those four gaps may not all end on the same level. With 3 empty levels passed over in each, and the same filled ones, the gaps would be 4.33, 5.53, 7.21 and 6.81 eV. Our DFT code is version 0.2.0, and VASP is version 6.6.1, in our patched build r10. PET-MAD gives forces in two ways, as the gradient of its energy and by a quicker direct prediction, which needn't agree with it. This cell was quenched with the gradient, and the glasses in the method's own check against measurements with the direct forces. The optical permittivity is from r²SCAN in VASP.", "check_against_measurements": {"summary": "This method failed its check, against internal photoemission from one group on 12 channels and photoemission from seven groups on silicon. Between channels, a change in the insulator's conduction edge over the channel's valence edge was 0.68 eV off (root mean square), where 0.5 was allowed and predicting no change gives 0.70. A change of insulator was 0.69 eV off for electrons, against 0.64, and 0.87 for holes, against 0.92. Without silica, both were about twice as far off as predicting no change. Against internal photoemission, the conduction edges of insulators other than silica lay 0.5 eV too low on silicon, on average, and 0.5 eV too high on germanium. Barriers for holes were 0.7 eV too high on average, and Al₂O₃'s and HfO₂'s on silicon 0.9 to 2.3 eV too high. Nine of the alloy channels weren't compared, SiGe among them. The channel's gap, which the barrier for electrons subtracts, is unchecked, as are the density, the permittivity and the bonds.", "properties": {}}, "caveats": ["By our own rule, a cell is partly crystallised if its cations' strongest Bragg peak is over half a perfect crystal's. Glassy ones have 0.15 to 0.4 of it, and some lie between.", "The hybrid's gaps of these glasses can miss those of real films by about 2 eV either way. Silica's is 9.9 eV against a measured 8.9 (Afanas'ev and Stesmans, 2000)."], "quench_ps": 13.8, "partly_crystallised": false, "density_g_cm3": 3.849, "optical_permittivity_zz": 2.936, "gap_ev": {"r2scan": 4.398, "hse06": 5.614, "dielectric_dependent_pbe0": 7.205, "dielectric_dependent_pbe0_with_vibrations": 7.033}, "cations": {"Al": {"anions_around": 4.561, "median_bond_angstrom": 1.809}, "Ta": {"anions_around": 6.0, "median_bond_angstrom": 1.96}}, "largest_force_left_ev_angstrom": 0.025, "structure_from_learned_potential": {"lattice_angstrom": [[11.095, 0.0, 0.0], [0.0, 11.095, 0.0], [0.0, 0.0, 11.095]], "sites_fractional": [["O", 0.6801, 0.5179, 0.6117], ["O", 0.2923, 0.6031, 0.2156], ["O", 0.5978, 0.3569, 0.8312], ["O", 0.5189, 0.2098, 0.0108], ["O", 0.0475, 0.3287, 0.7485], ["O", 0.9812, 0.098, 0.1006], ["O", 0.9539, 0.8821, 0.0458], ["Al", 0.0133, 0.7252, 0.2218], ["O", 0.9896, 0.2774, 0.2458], ["O", 0.4307, 0.1106, 0.2162], ["O", 0.0968, 0.6932, 0.0832], ["O", 0.756, 0.1633, 0.9107], ["O", 0.8964, 0.8169, 0.2846], ["O", 0.7912, 0.1833, 0.4032], ["Al", 0.5579, 0.0528, 0.6533], ["O", 0.44, 0.1696, 0.6382], ["Al", 0.4581, 0.9505, 0.1866], ["Al", 0.0106, 0.4227, 0.3189], ["O", 0.3419, 0.8467, 0.2157], ["Ta", 0.346, 0.5099, 0.6441], ["O", 0.9775, 0.0405, 0.3266], ["Al", 0.5798, 0.838, 0.9368], ["Al", 0.9286, 0.4941, 0.9626], ["Al", 0.0108, 0.0125, 0.9568], ["Al", 0.0704, 0.6459, 0.7498], ["Ta", 0.8025, 0.6201, 0.6524], ["Al", 0.2619, 0.4474, 0.1538], ["O", 0.5154, 0.9476, 0.0359], ["O", 0.3732, 0.2639, 0.4049], ["Al", 0.2891, 0.2155, 0.6846], ["Al", 0.7144, 0.8408, 0.2678], ["Al", 0.2903, 0.8647, 0.8685], ["O", 0.2565, 0.2277, 0.0714], ["O", 0.3799, 0.9848, 0.4022], ["Ta", 0.6829, 0.3025, 0.9687], ["Ta", 0.5269, 0.2569, 0.4834], ["Al", 0.0396, 0.1656, 0.7323], ["O", 0.2076, 0.0404, 0.2454], ["O", 0.2973, 0.5057, 0.4511], ["O", 0.7268, 0.8807, 0.8791], ["Al", 0.9063, 0.9647, 0.1935], ["O", 0.8346, 0.4325, 0.3365], ["Al", 0.7072, 0.6052, 0.0991], ["O", 0.1425, 0.7944, 0.2711], ["O", 0.8062, 0.7957, 0.6507], ["Al", 0.1297, 0.3834, 0.8912], ["O", 0.1814, 0.7099, 0.8503], ["O", 0.4641, 0.8094, 0.8305], ["O", 0.9237, 0.0045, 0.8041], ["Al", 0.0281, 0.0507, 0.4821], ["Al", 0.9339, 0.2521, 0.0993], ["O", 0.5722, 0.0975, 0.4704], ["Al", 0.5436, 0.9391, 0.4307], ["Al", 0.8007, 0.7392, 0.9197], ["O", 0.5226, 0.9054, 0.5918], ["O", 0.9825, 0.5816, 0.2804], ["O", 0.6324, 0.4654, 0.1106], ["O", 0.3264, 0.7427, 0.0049], ["Al", 0.2146, 0.3445, 0.4297], ["O", 0.5541, 0.8727, 0.2824], ["O", 0.9549, 0.5472, 0.6573], ["Al", 0.9419, 0.8716, 0.7033], ["Al", 0.4053, 0.2328, 0.1202], ["O", 0.1646, 0.1888, 0.4003], ["O", 0.0779, 0.146, 0.8948], ["O", 0.6744, 0.2788, 0.5907], ["O", 0.4257, 0.6549, 0.5972], ["Al", 0.0691, 0.4284, 0.6251], ["Al", 0.2426, 0.7467, 0.1442], ["O", 0.0679, 0.7783, 0.6498], ["O", 0.7242, 0.062, 0.6574], ["O", 0.2489, 0.347, 0.598], ["O", 0.0139, 0.3628, 0.0145], ["O", 0.1743, 0.4037, 0.2756], ["Al", 0.1946, 0.8425, 0.5774], ["O", 0.5741, 0.0409, 0.8129], ["O", 0.9512, 0.7579, 0.8412], ["Al", 0.4875, 0.0703, 0.9372], ["O", 0.1759, 0.5508, 0.6611], ["Al", 0.2851, 0.6112, 0.9231], ["O", 0.2941, 0.8608, 0.6985], ["O", 0.1444, 0.9175, 0.929], ["Al", 0.8346, 0.832, 0.4887], ["O", 0.7526, 0.9601, 0.1739], ["O", 0.5088, 0.5742, 0.3318], ["O", 0.7238, 0.6671, 0.2446], ["Ta", 0.3575, 0.6356, 0.3715], ["O", 0.2362, 0.4783, 0.9995], ["Al", 0.2329, 0.1578, 0.9317], ["O", 0.7768, 0.2701, 0.1358], ["O", 0.6511, 0.719, 0.0098], ["Al", 0.4395, 0.7993, 0.6735], ["O", 0.4091, 0.3822, 0.178], ["Al", 0.8305, 0.5912, 0.3375], ["O", 0.8309, 0.669, 0.4732], ["O", 0.2868, 0.7695, 0.4561], ["O", 0.3361, 0.0387, 0.9008], ["O", 0.7046, 0.8846, 0.4263], ["O", 0.9338, 0.9389, 0.5506], ["O", 0.3695, 0.5402, 0.8052], ["O", 0.8566, 0.6191, 0.0329], ["Al", 0.7486, 0.0293, 0.8163], ["Al", 0.2399, 0.9031, 0.3394], ["Al", 0.082, 0.1402, 0.2619], ["Al", 0.5414, 0.4472, 0.2399], ["O", 0.8036, 0.4073, 0.9286], ["Al", 0.7951, 0.1642, 0.5555], ["O", 0.0615, 0.4038, 0.4706], ["O", 0.4785, 0.3989, 0.5983], ["Al", 0.767, 0.2924, 0.2996], ["O", 0.9531, 0.1623, 0.5916], ["O", 0.0475, 0.5286, 0.8661], ["O", 0.154, 0.9514, 0.4738], ["Al", 0.3149, 0.1184, 0.3422], ["Al", 0.6178, 0.3945, 0.6833], ["O", 0.7588, 0.6275, 0.8122], ["O", 0.6037, 0.3326, 0.3369], ["Al", 0.0612, 0.7834, 0.9589], ["O", 0.1743, 0.1107, 0.672], ["O", 0.2629, 0.2832, 0.8345]]}, "structure_after_r2scan": {"lattice_angstrom": [[11.263, 0.283, 0.183], [0.283, 11.153, -0.173], [0.183, -0.173, 10.984]], "sites_fractional": [["O", 0.6818, 0.5143, 0.6179], ["O", 0.3013, 0.5979, 0.1937], ["O", 0.5936, 0.3634, 0.838], ["O", 0.5163, 0.2073, 0.009], ["O", 0.0507, 0.3332, 0.741], ["O", 0.9863, 0.0992, 0.0971], ["O", 0.9492, 0.8895, 0.0422], ["Al", 0.033, 0.72, 0.25], ["O", 0.9989, 0.2765, 0.2431], ["O", 0.4217, 0.1078, 0.2104], ["O", 0.1018, 0.7207, 0.1008], ["O", 0.7486, 0.1607, 0.9096], ["O", 0.9128, 0.8188, 0.299], ["O", 0.7902, 0.1905, 0.4064], ["Al", 0.5607, 0.0546, 0.653], ["O", 0.4457, 0.1764, 0.6407], ["Al", 0.4516, 0.9464, 0.1877], ["Al", 0.0159, 0.4205, 0.3168], ["O", 0.3474, 0.834, 0.2224], ["Ta", 0.3459, 0.5168, 0.6395], ["O", 0.9824, 0.0422, 0.3235], ["Al", 0.5791, 0.8355, 0.9325], ["Al", 0.9179, 0.4869, 0.9543], ["Al", 0.0061, 0.0138, 0.9488], ["Al", 0.0633, 0.6471, 0.755], ["Ta", 0.8021, 0.6154, 0.6495], ["Al", 0.2628, 0.4472, 0.1459], ["O", 0.5085, 0.9453, 0.0352], ["O", 0.3826, 0.2644, 0.4048], ["Al", 0.2939, 0.2235, 0.6793], ["Al", 0.7113, 0.8426, 0.2669], ["Al", 0.2951, 0.8722, 0.8767], ["O", 0.2527, 0.2285, 0.0718], ["O", 0.3799, 0.9883, 0.4026], ["Ta", 0.6792, 0.3044, 0.97], ["Ta", 0.5322, 0.2559, 0.4807], ["Al", 0.0519, 0.1745, 0.7199], ["O", 0.209, 0.0228, 0.2502], ["O", 0.2918, 0.5178, 0.4462], ["O", 0.724, 0.8786, 0.8823], ["Al", 0.9099, 0.9632, 0.1939], ["O", 0.8375, 0.4332, 0.3322], ["Al", 0.7012, 0.6065, 0.099], ["O", 0.1714, 0.7557, 0.3096], ["O", 0.8052, 0.7902, 0.6513], ["Al", 0.1274, 0.3888, 0.8895], ["O", 0.1688, 0.6999, 0.8586], ["O", 0.4676, 0.8128, 0.828], ["O", 0.9145, 0.9944, 0.8072], ["Al", 0.0111, 0.0324, 0.4803], ["Al", 0.9383, 0.2538, 0.0993], ["O", 0.5752, 0.0934, 0.4683], ["Al", 0.5407, 0.9382, 0.4315], ["Al", 0.8017, 0.7387, 0.9235], ["O", 0.5168, 0.91, 0.5927], ["O", 0.9849, 0.5772, 0.2776], ["O", 0.6284, 0.4698, 0.1111], ["O", 0.3242, 0.7453, 0.9952], ["Al", 0.2217, 0.3524, 0.4216], ["O", 0.5554, 0.8787, 0.278], ["O", 0.9589, 0.5519, 0.6545], ["Al", 0.9346, 0.8651, 0.7039], ["Al", 0.3999, 0.2311, 0.1181], ["O", 0.1793, 0.2015, 0.3796], ["O", 0.0754, 0.1408, 0.8814], ["O", 0.671, 0.2765, 0.5966], ["O", 0.4288, 0.6545, 0.6079], ["Al", 0.0791, 0.4333, 0.6228], ["Al", 0.252, 0.7437, 0.1414], ["O", 0.0701, 0.7808, 0.6548], ["O", 0.7246, 0.0601, 0.656], ["O", 0.2517, 0.3532, 0.5927], ["O", 0.0097, 0.3613, 0.0094], ["O", 0.1769, 0.4116, 0.2709], ["Al", 0.1948, 0.8473, 0.5901], ["O", 0.5737, 0.0383, 0.8124], ["O", 0.9494, 0.7555, 0.8455], ["Al", 0.4837, 0.0681, 0.9382], ["O", 0.1757, 0.5548, 0.6628], ["Al", 0.28, 0.6091, 0.9201], ["O", 0.2908, 0.8606, 0.7102], ["O", 0.1432, 0.9173, 0.9303], ["Al", 0.8315, 0.8232, 0.4841], ["O", 0.7589, 0.9604, 0.1854], ["O", 0.4937, 0.5823, 0.3249], ["O", 0.7275, 0.6735, 0.2436], ["Ta", 0.34, 0.6465, 0.3607], ["O", 0.228, 0.4799, 0.9949], ["Al", 0.2253, 0.1581, 0.9292], ["O", 0.7819, 0.2738, 0.1364], ["O", 0.6473, 0.7211, 0.0124], ["Al", 0.4381, 0.8034, 0.672], ["O", 0.4084, 0.3794, 0.1753], ["Al", 0.8317, 0.5897, 0.3291], ["O", 0.8291, 0.662, 0.47], ["O", 0.3068, 0.7827, 0.473], ["O", 0.3343, 0.0381, 0.9049], ["O", 0.6991, 0.8752, 0.4283], ["O", 0.9243, 0.9271, 0.5475], ["O", 0.3677, 0.5328, 0.804], ["O", 0.8494, 0.614, 0.0319], ["Al", 0.7452, 0.0246, 0.8168], ["Al", 0.2482, 0.901, 0.3537], ["Al", 0.0888, 0.137, 0.2594], ["Al", 0.5329, 0.4484, 0.2386], ["O", 0.7999, 0.399, 0.9232], ["Al", 0.7931, 0.1649, 0.5597], ["O", 0.0655, 0.4055, 0.4682], ["O", 0.48, 0.4011, 0.596], ["Al", 0.7669, 0.2978, 0.3014], ["O", 0.9526, 0.152, 0.5923], ["O", 0.0383, 0.5268, 0.8654], ["O", 0.1489, 0.9508, 0.4826], ["Al", 0.3157, 0.1189, 0.3398], ["Al", 0.6121, 0.3986, 0.6873], ["O", 0.7642, 0.628, 0.8133], ["O", 0.6038, 0.3386, 0.335], ["Al", 0.0602, 0.7873, 0.9631], ["O", 0.1884, 0.1192, 0.6606], ["O", 0.2559, 0.2823, 0.8351]]}, "run_times": ["r²SCAN and HSE06 on the channel's crystal in our DFT code (8 atoms): 52 s on 16 vCPUs (AMD EPYC).", "melt and quench of the insulator on the channel with PET-MAD, 10 runs (282 atoms): 761 to 1,756 s each on 16 vCPUs (AMD EPYC, Intel Xeon).", "r²SCAN relaxation of the stack in our DFT code, 10 runs (282 atoms): 248 to 1,060 s each on 16 vCPUs (AMD EPYC, Intel Xeon).", "melt, quench and vibrations of the glass with PET-MAD, on its energy's gradient, 6 runs (120 atoms): 2,343 to 4,882 s each on 4 vCPUs (AMD EPYC, Intel Xeon).", "r²SCAN relaxation of the glass in our DFT code, 6 runs (120 atoms): 90 to 386 s each on 16 vCPUs (AMD EPYC, Intel Xeon).", "levels of the glass in our DFT code, once with HSE06 and twice with dielectric-dependent PBE0, 6 runs (120 atoms): 142 to 368 s each on 16 vCPUs (AMD EPYC)."]}